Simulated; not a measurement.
{"formula": "Ba2YBiO6", "space_group": "Fm-3m", "property": "band gap under pressure", "method": {"name": "r²SCAN, from cells of slightly less and more volume with the shape and atoms relaxed, at 0 K", "program": "dft", "known_error": "In our tests of r²SCAN on nine mostly stiff crystals without moments, the gap's dE/d ln V was on average 1.0 eV from the measured one and its dE/dP 7 meV per GPa, though a soft crystal's error per GPa can be many times that."}, "notes": ["The slopes leave out spin–orbit coupling, which can change them.", "The remaining notes are on the crystal's structure and ground state.", "A real form can lie above another if it is made at high pressure or temperature. DFT can also misrank two forms, as r²SCAN puts rutile above anatase, and hcp Co above bcc.", "The gap in r²SCAN is typically 20 to 30% too narrow, by our tests."], "caution": "Some of these results are doubtful; see the notes after them.", "structure": {"cell": {"a": 8.604}, "sites": [["Ba", "8c", 0.25, 0.25, 0.25], ["Y", "4a", 0, 0, 0], ["Bi", "4b", 0.5, 0.5, 0.5], ["O", "24e", 0.2571, 0, 0]], "relaxed_in": "r²SCAN", "starting_structure": "a measured one from the Crystallography Open Database"}, "values": {"gap_slope_with_pressure_meV_per_GPa": 65.9, "gap_slope_with_log_volume_eV": -8.47, "least_direct_gap_slope_with_log_volume_eV": null, "hydrostatic_bulk_modulus_GPa": 128}, "ground_state": {"method": "r²SCAN", "program": "dft", "energy_above_hull_meV_per_atom": 7, "band_gap_eV": 2.81, "band_gap_with_spin_orbit_eV": 2.85, "magnetic_order": "none"}, "notes_on_the_results": {"notes": ["With 2% less and more volume (steps of 0.02 in ln V), and the shape and atoms relaxed, the pressure changes by +2.69 and −2.45 GPa, which is a bulk modulus of 128 GPa.", "The r²SCAN gap changes by +173 meV when squeezed and by −166 meV when stretched, so dE/d ln V is −8.47 eV and dE/dP is 65.9 meV per GPa.", "The least direct gap changes by +174 meV when squeezed and by −195 meV when stretched. Those make no single slope. The squeezed side alone gives a dE/d ln V of −8.70 eV and the stretched side −9.73, and neither counts as a result.", "The remaining notes are on the crystal's structure and ground state.", "The crystal lies 7 meV per atom above another structure of this formula, one built by analogy with a form of Ba₂TbBiO₆, in space group C2/m."]}, "run_times": {"this_property": ["r²SCAN relaxation in a fixed cell, 3 runs (10 atoms, 6×6×6 k-mesh): from 9 s (2 steps) to 11 s (3 steps) on 4 vCPUs (AMD EPYC), summing to 30 s.", "r²SCAN single point with band energies, 3 runs (10 atoms, 4×4×4 k-mesh, bands at 22 k-points): 4 to 5 s each on 4 vCPUs (AMD EPYC), summing to 13 s.", "Together these used 2.9 vCPU-minutes."]}}